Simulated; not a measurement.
{"formula": "CaSc(BO3)2", "space_group": "R-3", "property": "electric field gradients and quadrupole couplings", "method": {"name": "r²SCAN", "program": "dft", "known_error": "In our tests on 74 crystals, none a known magnet or with a U, 83 quadrupole couplings lay typically 10% from the measured ones, but small ones can be far off, and in four salts with nearly degenerate d orbitals Fe's Mössbauer splittings were mostly 1.6 to 3 times too large."}, "notes": ["The gradients are for atoms at rest. Vzz is the tensor's principal value of largest size. A coupling is the size of eQVzz/h, for the isotope's tabulated quadrupole moment Q (Stone, IAEA, INDC(NDS)-0833, 2021).", "The gradients are those of the magnetic state, whose order, uneven filling of the orbitals or slight distortion can give a site a gradient or an asymmetry that the structure's symmetry forbids. Where it makes a site's atoms differ, the largest is given. An NQR line leaves out the hyperfine field of that order, which would split it.", "The remaining notes are on the crystal's structure and ground state.", "r²SCAN can give a metal moments that are too large, or that the real one lacks, and can choose the wrong order."], "caution": "Some of these results are doubtful; see the notes after them.", "structure": {"cell": {"a": 4.898, "c": 16.322}, "sites": [["Ca", "3a", 0, 0, 0], ["Sc", "3b", 0, 0, 0.5], ["B", "6c", 0, 0, 0.2431], ["O", "18f", 0.0276, 0.2919, 0.244]], "relaxed_in": "r²SCAN", "starting_structure": "a calculated one from the Alexandria database"}, "values": {"sites": {"Ca": {"Vzz_1e21_V_per_m2": -1.67, "asymmetry": 0.0, "isotope": "43Ca", "quadrupole_coupling_size_MHz": 1.65, "highest_NQR_line_MHz": 0.353}, "Sc": {"Vzz_1e21_V_per_m2": -1.6, "asymmetry": 0.0, "isotope": "45Sc", "quadrupole_coupling_size_MHz": 8.5, "highest_NQR_line_MHz": 1.82}, "B": {"Vzz_1e21_V_per_m2": 2.75, "asymmetry": 0.0, "Vzz_axis": "along c", "isotope": "11B", "quadrupole_coupling_size_MHz": 2.7, "highest_NQR_line_MHz": 1.35}, "O": {"Vzz_1e21_V_per_m2": 2.93, "asymmetry": 0.71, "isotope": "17O", "quadrupole_coupling_size_MHz": 1.81, "highest_NQR_line_MHz": 0.503}}}, "ground_state": {"method": "r²SCAN", "program": "dft", "energy_above_hull_meV_per_atom": 113, "magnetic_order": "ferromagnetic", "kind_of_order_is_decided_in_this_method": false}, "notes_on_the_results": {"notes": ["By Löwdin's projections, B's p orbital along the axis of Vzz holds 0.52 electrons, and the two across it 0.64 each on average. These counts move charge from anions to cations, so they compare only between sites with like neighbours, and to about 0.03 electron. In our tests an imbalance of under 0.2 electron followed the gradient poorly.", "At Ca, Sc and O, a coarser mesh of k-points may change the gradient by up to a quarter, or by 0.04 × 10²¹ V/m² where it is small.", "The remaining notes are on the crystal's structure and ground state.", "The magnetic order is undecided, since a rougher run with opposed spins, which are slight within the atomic spheres, ended near or below parallel spins and wasn't followed up.", "The crystal's carriers and moments are those of holes in its anions' p bands. A functional without exact exchange spreads such holes too far, and so can a hybrid on the same symmetric structure. A real crystal would probably trap them, on single anions or in bonds between two, and not be a magnetic metal."]}, "run_times": {"this_property": ["r²SCAN single point with electric field gradients, 2 runs (10 atoms, spin-polarised): 39 s (2,000 k-points) and 64 s (4,500 k-points) on 16 vCPUs (AMD EPYC).", "r²SCAN single point (10 atoms, 800 k-points, spin-polarised): 35 s on 16 vCPUs (AMD EPYC).", "Together these used 37 vCPU-minutes."]}}